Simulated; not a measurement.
{"what": "the W 4f and O 1s XPS lines at a defect", "defect": "W in place of Ga", "passivant": "H", "place": "6.1 Å into the amorphous InGaZnO₄ from interface 1, amorphous InGaZnO₄ under amorphous SiO₂", "stack": "amorphous SiO₂ on amorphous InGaZnO₄", "model": "The clean cell has 245 atoms and is 11.0 × 11.0 Å in the plane. It repeats 14 Å of amorphous InGaZnO₄ and 12 Å of amorphous SiO₂, with no vacuum. The periodic stack has 14 Å of amorphous InGaZnO₄ and 12 Å of amorphous SiO₂, with two abrupt interfaces and no hydrogen. Both glasses were melted and quenched together, with walls to keep their cations from mixing, on the learned potential NEP89, and then annealed on the learned potential PET-MAD, while a restraint kept the layers from polarising along the normal. This one was chosen from 8 that r²SCAN relaxed, by their energies, gaps, built-in fields and odd coordinations. r²SCAN aged it by keeping whichever of 644 local disturbances lowered it, and relaxed its atoms and its period at a fixed area. The disorder of so small a cell leaves a built-in field of about 0.6 V/nm in the amorphous SiO₂, in r²SCAN. It is one model of many possible local structures.", "method": "XPS binding energies by ΔSCF in VASP 6.6.1, with plane waves to 420 eV and PAW potentials, in the screened hybrid HSE06, the meta-GGA r²SCAN and the GGA PBEsol, each self-consistent. A binding energy is the total energy with one core electron taken from one atom, less the ground state's, with the atoms held. The valence electrons relax about the hole. The hole is spherical and has no spin, and the other core electrons are frozen, so there are no multiplets, spin–orbit splittings, satellites or widths. The structures were relaxed beforehand in our DFT code's HSE06. The runs have the one k-point (¼, ¼, ¼). The electron leaves the cell, and the hole's periodic images are removed by this study's own solution of Komsa and Pasquarello's model, with the layers' calculated optical permittivities. That leaves a lone hole at its nearest interface, with the thick layer on each side going on for ever, and with any layer of under 8.5 Å between them as it is. No layer has free carriers. The defect has the lowest form that a search found near its site, from starts that were built by rule or proposed by learned potentials. It's named as it was built, and its bonds show what it became. Only a few of the added and near atoms have a hole. Most near ones were picked for a bond to an added atom or for the largest change of their potential in our DFT code, so they aren't typical. Each charge has the spin that a search for lower electronic states found in our DFT code, and keeps it with the hole. Of the charges that stayed at the defect, those given are up to three that HSE06 has lowest as the Fermi level crosses the upper half of the gap of amorphous InGaZnO₄, with the one at its top, and the neutral one of a bare O vacancy. None under −4 was tried, and those over +4 only for some impurities and added protons. The defect's own images are removed by that model too, with static permittivities, and its cell is lined up with the clean stack at the far atoms. The PAW files are Ga_d, H, In_d, O, Si_GW, W_sv_GW and Zn. VASP's warning from BRMIX comes once, as a charged cell's run starts from neutral atoms' densities, and is harmless there. Where mixing didn't settle, a run went on by direct minimisation, and any error from FEXCP is that first try's.", "known_errors": "Against measurements, this study's HSE06 values (r²SCAN's at metals) were off on average by 0.32 eV (28.4%) in 55 shifts of atoms at interfaces or defects (with the right sign in 50 of the 51 of 0.3 eV or more), 0.33 eV (12.1%) in 16 shifts between layers (with the right sign in 16 of the 16 of 0.3 eV or more) and 0.42 eV (42% of a typical shift of 1 eV) in 38 lines counted from another element's or from a metal's Fermi level. Our marks are 25% with nine right signs in ten for each of the first two groups, and 0.5 eV for the third. By those, the first misses. Without GeO₂'s values, whose miss led us to change Ge's PAW file, the first group was 0.29 eV (26.6%) off, and the first misses. 49 more measured values have no calculated one. A measured peak's assignment to a bonding is itself often inferred, and some were measured on another shell, as Ga's and Ge's 3d. Of the shifts in the first two groups, W's 3 were 0.08 eV (22%) off, too small; O's 12 were 0.50 eV (32.1%) off. As a test of the frozen core, HSE06's shifts between gas molecules were set against all-electron ΔSCF in PySCF: W 4f was, in one shift, 0.20 eV (5%) too large; O 1s was, on average over 15 shifts, 0.02 eV (1%) off. In r²SCAN, a cell of twice the area moved six shifts in three clean stacks by up to 0.04 eV (4% of a shift of 1 eV), and a 4 × 4 mesh of k-points by up to 0.01. A shift between two layers includes this model's interface dipole. Its error can only be judged from the band offsets, which have the functional's own error too. In our DFT code's HSE06 its barrier for holes from amorphous InGaZnO₄ into amorphous SiO₂, as a mean over its interfaces, is 0.81 eV (51%) under one laboratory's measurement. Over this study's defects the size checks average 0.02, 0.03 and 0.07 eV at charges 0, ±1 and ±2 (about 9, 3 and 6% of the initial-state changes), though far-reaching forms have none. At ±3 and ±4, where few have one, the correction for the defect's images averages 0.4 eV (25%). No higher charge has one, so those are the least sure. ", "notes": ["With the defect in charge +4, 13 bonds beyond the defect's own atoms have formed or broken, so the changes include a rearrangement of the stack; the far atoms' levels scatter by up to 0.22 eV about the model of its charge (22% of a shift of 1 eV), so the correction and line-up that all its values share are less sure.", "With the defect in charge +3, 10 bonds beyond the defect's own atoms have formed or broken, so the changes include a rearrangement of the stack; the far atoms' levels scatter by up to 0.16 eV about the model of its charge (16% of a shift of 1 eV), so the correction and line-up that all its values share are less sure.", "An unpaired electron splits the lines of the atoms that it lies on, and the values are of the mean.", "No value is given where the far atoms' levels don't move as a lone hole would move them, so that its images can't be removed. That is so in HSE06 for W246 in charge +4.", "No value is given where the hole pulls an empty level under the filled ones, and draws electrons into it, which sudden photoemission need not do. That is so in r²SCAN and PBEsol for W246 in charge +4 and W246 in charge +3."], "conventions": "A shift is positive where the binding energy is higher, and counts from a layer's mean line in the clean stack: O 1s from that of the amorphous InGaZnO₄. A mean line is that of the layer's regular inner atoms, with their mean initial state and the mean screening of up to three of them. A shift's initial-state part is that of the core's Kohn–Sham level in the ground state, and its final-state part is the rest, which comes from how the hole is screened. Each binding energy is calculated as a difference from the same line in a gas, and put on an absolute scale by the measured W 4f₇/₂ at 37.92 eV in W(CO)₆ (as given in Chen, Lawrence Berkeley Laboratory preprint LBL-11443, 1980) and O 1s at 539.9 eV in H₂O (as given in Huang, J. Chem. Theory Comput., 20, 7990, 2024). A shift uses no measured value. The valence edge of amorphous InGaZnO₄ is its bulk's, at the layer's middle in the clean stack, in each functional's own bands, and a crystal's includes spin–orbit coupling. Its distance from this cell's last filled level is our DFT code's, with r²SCAN's for PBEsol. A measurement from the Fermi level is higher by that level's height over the edge. An IAO charge is an atom's charge in our DFT code's intrinsic atomic orbitals, in HSE06, without the hole. Atoms keep their numbers in the clean stack. A depth counts from the plane that divides two layers, which an interface's own atoms can lie on either side of. Interface 1 is amorphous InGaZnO₄ under amorphous SiO₂. Interface 2 is amorphous InGaZnO₄ over amorphous SiO₂. Added atoms follow the last. A change is an atom's binding energy with the defect, less its own in the clean stack. Places in Å count from the defect's centre, with z across the layers. In the model of the images the defect is three Gaussian charges of either sign, at that centre and 4 Å above and below it, which add up to its own and are fitted to the far atoms' levels.", "mean_lines_of_the_clean_stack": [{"line": "O 1s", "layer": "amorphous InGaZnO₄", "inner_atoms": 48, "of_which_a_hole_counts_in_the_mean": 3, "shift_eV": "the zero", "O 1s binding energy from the valence edge of amorphous InGaZnO₄, eV": {"HSE06": 527.8, "r²SCAN": 528.65, "PBEsol": 529.04}, "standard_deviation_of_their_initial_state_shifts_in_PBEsol_eV": 0.29, "slope_of_the_layer's_initial_state_shifts_along_z_in_PBEsol_eV_per_nm": -0.1, "part of the line that is screening by the other layers, in the continuum model, eV": 0.04}, {"line": "O 1s", "layer": "amorphous SiO₂", "inner_atoms": 37, "of_which_a_hole_counts_in_the_mean": 3, "shift_eV": {"HSE06": 1.6, "r²SCAN": 1.64, "PBEsol": 1.53}, "O 1s binding energy from the valence edge of amorphous InGaZnO₄, eV": {"HSE06": 529.41, "r²SCAN": 530.29, "PBEsol": 530.57}, "standard_deviation_of_their_initial_state_shifts_in_PBEsol_eV": 0.22, "slope_of_the_layer's_initial_state_shifts_along_z_in_PBEsol_eV_per_nm": 0.53, "part of the line that is screening by the other layers, in the continuum model, eV": -0.09}], "the_same_atoms_in_the_clean_stack": [{"atom": "O62", "place": "6.9 Å into the amorphous InGaZnO₄ from interface 1", "bonds_angstrom": {"Ga16": 1.83, "Zn54": 2.018, "Zn45": 2.049, "Zn60": 2.272}, "iao_charge": -1.12, "O 1s shift, eV": {"HSE06": 0.15, "r²SCAN": 0.15, "PBEsol": 0.17}, "parts_of_PBEsol's_shift_eV": {"initial_state": 0.15, "final_state": 0.02}}, {"atom": "O68", "place": "5.8 Å into the amorphous InGaZnO₄ from interface 2", "bonds_angstrom": {"Zn60": 2.046, "In40": 2.069, "In38": 2.101, "Ga7": 2.233}, "iao_charge": -0.93, "O 1s shift, eV": {"HSE06": -0.51, "r²SCAN": -0.5, "PBEsol": -0.46}, "parts_of_PBEsol's_shift_eV": {"initial_state": -0.39, "final_state": -0.07}}, {"atom": "O189", "place": "6.1 Å into the amorphous InGaZnO₄ from interface 2", "bonds_angstrom": {"Ga17": 1.826, "Ga7": 1.87, "In38": 2.149}, "bond_angles_degrees": [102, 118, 122], "iao_charge": -0.84, "O 1s shift, eV": {"HSE06": 0.16, "r²SCAN": 0.16, "PBEsol": 0.15}, "parts_of_PBEsol's_shift_eV": {"initial_state": -0.11, "final_state": 0.26}}], "with_the_defect": [{"charge": "+4", "net_spin_moment_mu_B": 0, "Fermi levels at which our DFT code's HSE06 has it lowest of the charges that stayed at the defect, in eV over the valence edge of amorphous InGaZnO₄ where that layer comes nearest, in a gap of 2.62 eV": [0.0, 2.11], "place": "6.8 Å into the amorphous InGaZnO₄ from interface 1", "new_bonds_angstrom": {"Ga6–O213": 2.09, "Ga19–O83": 1.86, "In23–O204": 2.36, "In28–O212": 2.2, "Zn51–O103": 2.29, "Zn53–O223": 1.97, "Zn60–O92": 2.11, "O62–H247": 1.0, "O68–W246": 2.22, "O69–W246": 1.83, "O189–W246": 1.81, "O208–W246": 1.74, "O214–W246": 1.84}, "broken_bonds_angstrom": {"Ga19–O208": 2.78, "In28–O223": 3.1, "Zn48–O214": 2.33, "Zn53–O83": 3.11, "Zn60–O62": 3.69, "Zn60–O68": 3.36}, "atoms_with_a_hole": [{"atom": "W246", "which": "added", "place": "6.2 Å into the amorphous InGaZnO₄ from interface 1", "bonds_angstrom": {"O208": 1.737, "O189": 1.812, "O69": 1.835, "O214": 1.844, "O68": 2.224}, "iao_charge": 2.02}, {"atom": "O62", "which": "bonded to the added H", "place": "6.8 Å into the amorphous InGaZnO₄ from interface 1", "bonds_angstrom": {"H247": 1.0, "Ga16": 1.863, "Zn54": 2.135, "Zn45": 2.284}, "iao_charge": -0.9, "O 1s shift, eV": {"HSE06": 3.06, "r²SCAN": 2.96, "PBEsol": 2.73}, "parts_of_PBEsol's_shift_eV": {"initial_state": 2.17, "final_state": 0.56}, "change_eV": {"HSE06": 2.91, "r²SCAN": 2.8, "PBEsol": 2.56}, "parts_of_PBEsol's_change_eV": {"initial_state": 2.02, "final_state": 0.54}}, {"atom": "O68", "which": "bonded to the added W", "place": "6.0 Å into the amorphous InGaZnO₄ from interface 2", "bonds_angstrom": {"In40": 2.074, "In38": 2.107, "W246": 2.224}, "bond_angles_degrees": [101, 102, 114], "iao_charge": -0.89, "O 1s shift, eV": {"HSE06": 1.06, "r²SCAN": 0.95, "PBEsol": 0.88}, "parts_of_PBEsol's_shift_eV": {"initial_state": 0.94, "final_state": -0.06}, "change_eV": {"HSE06": 1.56, "r²SCAN": 1.45, "PBEsol": 1.33}, "parts_of_PBEsol's_change_eV": {"initial_state": 1.33, "final_state": 0.0}}, {"atom": "O189", "which": "bonded to the added W", "place": "6.3 Å into the amorphous InGaZnO₄ from interface 2", "bonds_angstrom": {"W246": 1.812, "Ga17": 1.912, "In38": 2.339}, "bond_angles_degrees": [107, 120, 126], "iao_charge": -0.67, "O 1s shift, eV": {"HSE06": 2.53, "r²SCAN": 2.42, "PBEsol": 2.25}, "parts_of_PBEsol's_shift_eV": {"initial_state": 2.23, "final_state": 0.02}, "change_eV": {"HSE06": 2.37, "r²SCAN": 2.27, "PBEsol": 2.11}, "parts_of_PBEsol's_change_eV": {"initial_state": 2.34, "final_state": -0.23}}], "near_atoms_angstrom": {"O68": [0.04, -0.08, -1.1], "H247": [-1.46, 0.47, -0.57], "W246": [1.46, -0.47, 0.57], "O214": [0.59, 1.01], "O62": [-2.14, 0.96, -0.02], "O69": [0.93, -2.18, 0.13], "Ga16": [2.04, 1.02], "O189": [2.55, 0.07, -0.77], "In40": [-0.29, -1.99, -1.85], "In38": [1.2, 1.16, -2.34], "O224": [-1.99, -2.04, 0.65], "Zn54": [-2.81, -0.41, 1.48], "O208": [2.72, -0.77, 1.72], "O72": [0.41, -2.0, 2.77], "O88": [-1.65, -1.42, -3.32], "Zn60": [-2.06, 0.42, -3.68], "Zn45": [-3.48, 2.35, -1.24], "Ga17": [4.39, 0.56, -0.58], "O106": [-3.57, 1.34, -3.0]}, "PBEsol's initial-state changes of the near atoms' lines, with no hole, eV": {"O68 1s": 1.33, "O214 1s": 2.09, "O62 1s": 2.02, "O69 1s": 1.59, "Ga16 2p": 1.55, "O189 1s": 2.34, "In40 3d": 1.13, "In38 3d": 1.23, "O224 1s": 1.06, "Zn54 2p": 1.0, "O208 1s": 2.23, "O72 1s": 1.26, "O88 1s": 1.04, "Zn60 2p": 1.14, "Zn45 2p": 1.11, "Ga17 2p": 1.1, "O106 1s": 0.94}}, {"charge": "+3", "net_spin_moment_mu_B": 1, "hirshfeld_spins_in_dft's_HSE06": {"W246": 0.72}, "Fermi levels at which our DFT code's HSE06 has it lowest of the charges that stayed at the defect, in eV over the valence edge of amorphous InGaZnO₄ where that layer comes nearest, in a gap of 2.62 eV": [2.12, 2.62], "place": "6.8 Å into the amorphous InGaZnO₄ from interface 1", "new_bonds_angstrom": {"Ga19–O83": 1.91, "In23–O204": 2.35, "In28–O212": 2.2, "Zn53–O223": 1.99, "Zn60–O92": 2.14, "O68–W246": 2.37, "O68–H247": 1.01, "O69–W246": 1.9, "O72–W246": 2.49, "O189–W246": 1.9, "O208–W246": 1.82, "O214–W246": 1.87}, "broken_bonds_angstrom": {"Ga19–O208": 2.34, "In28–O223": 3.07, "Zn53–O83": 3.09, "Zn60–O62": 3.67, "Zn60–O68": 3.26}, "atoms_with_a_hole": [{"atom": "W246", "which": "added", "place": "6.0 Å into the amorphous InGaZnO₄ from interface 1", "bonds_angstrom": {"O208": 1.822, "O214": 1.865, "O189": 1.895, "O69": 1.896, "O68": 2.37, "O72": 2.492}, "iao_charge": 1.82, "W 4f₇/₂ binding energy from the valence edge of amorphous InGaZnO₄, eV": {"HSE06": 33.11}}, {"atom": "O62", "which": "2.6 Å from the defect's centre", "place": "6.8 Å into the amorphous InGaZnO₄ from interface 1", "bonds_angstrom": {"Ga16": 1.819, "Zn54": 2.003, "Zn45": 2.053}, "bond_angles_degrees": [101, 108, 126], "iao_charge": -1.06, "O 1s shift, eV": {"HSE06": 1.15, "r²SCAN": 1.12, "PBEsol": 1.09}, "parts_of_PBEsol's_shift_eV": {"initial_state": 1.03, "final_state": 0.06}, "change_eV": {"HSE06": 1.0, "r²SCAN": 0.97, "PBEsol": 0.92}, "parts_of_PBEsol's_change_eV": {"initial_state": 0.88, "final_state": 0.04}}, {"atom": "O68", "which": "bonded to the added H and W", "place": "6.0 Å into the amorphous InGaZnO₄ from interface 2", "bonds_angstrom": {"H247": 1.012, "In40": 2.121, "In38": 2.189, "W246": 2.37}, "iao_charge": -0.79, "O 1s shift, eV": {"HSE06": 2.17, "r²SCAN": 2.08, "PBEsol": 1.93}, "parts_of_PBEsol's_shift_eV": {"initial_state": 1.56, "final_state": 0.37}, "change_eV": {"HSE06": 2.68, "r²SCAN": 2.59, "PBEsol": 2.39}, "parts_of_PBEsol's_change_eV": {"initial_state": 1.95, "final_state": 0.44}}, {"atom": "O189", "which": "bonded to the added W", "place": "6.3 Å into the amorphous InGaZnO₄ from interface 2", "bonds_angstrom": {"Ga17": 1.893, "W246": 1.895, "In38": 2.216}, "bond_angles_degrees": [114, 116, 121], "iao_charge": -0.72, "O 1s shift, eV": {"HSE06": 1.75, "r²SCAN": 1.69, "PBEsol": 1.65}, "parts_of_PBEsol's_shift_eV": {"initial_state": 1.88, "final_state": -0.23}, "change_eV": {"HSE06": 1.58, "r²SCAN": 1.53, "PBEsol": 1.51}, "parts_of_PBEsol's_change_eV": {"initial_state": 1.99, "final_state": -0.48}}], "near_atoms_angstrom": {"O68": [-0.29, 0.03, -1.05], "W246": [1.18, -0.41, 0.75], "H247": [-1.18, 0.41, -0.75], "O214": [0.43, 1.2], "O69": [0.74, -2.13, 0.06], "O189": [2.21, 0.14, -0.74], "O62": [-2.37, 0.0], "In40": [-0.51, -1.95, -1.77], "Ga16": [-1.28, 2.15, 1.02], "In38": [1.05, -2.28], "O224": [-2.19, -1.95, 0.54], "O72": [0.19, -1.74, 2.62], "O208": [2.53, -0.83, 1.9], "Zn54": [-3.03, -0.21, 1.36], "O98": [-0.63, 1.61, -3.52], "O88": [-1.84, -1.36, -3.28], "Ga17": [4.03, 0.63, -0.56], "Zn60": [-2.26, 0.48, -3.61], "Zn45": [-3.56, 2.36, -1.12]}, "PBEsol's initial-state changes of the near atoms' lines, with no hole, eV": {"O68 1s": 1.95, "O214 1s": 1.9, "O69 1s": 1.29, "O189 1s": 1.99, "O62 1s": 0.88, "In40 3d": 1.06, "Ga16 2p": 1.06, "In38 3d": 1.14, "O224 1s": 0.77, "O72 1s": 1.41, "O208 1s": 1.73, "Zn54 2p": 0.66, "O98 1s": 0.85, "O88 1s": 0.86, "Ga17 2p": 0.88, "Zn60 2p": 0.98, "Zn45 2p": 0.71}}], "agreement_of_the_functionals_on_the_changes": {"margin": 0.1, "all methods": {"on_each_atom's_sign": {"agree": 6, "disagree": 0}, "on_each_pair's_order": {"agree": 14, "disagree": 0, "too_close_to_tell": 1}}, "r²SCAN against HSE06": {"on_each_atom's_sign": {"agree": 6, "disagree": 0}, "on_each_pair's_order": {"agree": 14, "disagree": 0, "too_close_to_tell": 1}, "mean_difference": -0.0817, "mean_absolute_difference_as_percent_of_the_mean_size": 4.0, "mean_absolute_difference_in_changes_between_atoms_as_percent_of_their_mean_size": 4.3}, "PBEsol against HSE06": {"on_each_atom's_sign": {"agree": 6, "disagree": 0}, "on_each_pair's_order": {"agree": 14, "disagree": 0, "too_close_to_tell": 1}, "mean_difference": -0.213, "mean_absolute_difference_as_percent_of_the_mean_size": 10.6, "mean_absolute_difference_in_changes_between_atoms_as_percent_of_their_mean_size": 15.0}}, "median minutes for one hole on 32 CPUs, with each functional starting from the last one's orbitals": {"PBEsol": 9.1, "r²SCAN": 8.0, "HSE06": 77.5}, "run_times": ["single points of the ground state in VASP, in PBEsol, then r²SCAN, then HSE06, 3 runs (245 to 246 atoms): 4,713 to 12,791 s each on 32 vCPUs (AMD EPYC, Intel Xeon).", "single points with a core hole in VASP, in PBEsol, then r²SCAN, then HSE06, 16 runs (245 to 246 atoms): 3,684 to 16,273 s each on 32 vCPUs (AMD EPYC, Intel Xeon).", "single points with a core hole in VASP, in PBEsol, then r²SCAN, 2 runs (246 atoms): 4,956 to 5,181 s each on 32 vCPUs (Intel Xeon)."]}